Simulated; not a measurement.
{"formula": "C16H15IN2", "space_group": "P-1", "property": "refractive index and optical absorption", "method": {"name": "r²SCAN+rVV10 by independent particles, moved to HSE06's gap, without excitons, local fields, phonons or spin–orbit coupling", "program": "dft", "known_error": "In our tests on three crystals of molecules or rare-gas atoms the refractive index was 6 to 9% too high, partly because their relaxed cells are denser than the measured ones."}, "notes": ["Local fields, which are strong in a molecule or a molecular ion, would lower the index most along its bonds, and can halve the birefringence. If p, d or f levels of I form a band edge, spin–orbit coupling mixes them, which can brighten a weak or forbidden transition, though not one that parity forbids, and can shrink the spread between polarisations.", "The onsets rest on HSE06's gap, which is too narrow in such crystals, and leave out excitons, which lower a real edge and so take back much of that error, or reverse it. In our two tests, that gap lay 0.3 and 0.4 eV above the measured edge of absorption.", "Coordinates of k are in the reciprocal axes of the conventional cell."], "caution": "The crystal's structure or ground state is in some doubt; see the notes after the results.", "structure": {"cell": {"a": 8.007, "b": 9.115, "c": 10.704, "alpha": 73.8, "beta": 70.69, "gamma": 75.58}, "sites": [["C", "2i", 0.0087, 0.2565, 0.0709], ["C", "2i", 0.0218, 0.6583, 0.7273], ["C", "2i", 0.0624, 0.2413, 0.1877], ["C", "2i", 0.0943, 0.1653, 0.9703], ["C", "2i", 0.1385, 0.6256, 0.9478], ["C", "2i", 0.1657, 0.0622, 0.6734], ["C", "2i", 0.1715, 0.0341, 0.5511], ["C", "2i", 0.2197, 0.5298, 0.8587], ["C", "2i", 0.2346, 0.0451, 0.9732], ["C", "2i", 0.2467, 0.4411, 0.6561], ["C", "2i", 0.2866, 0.9674, 0.7439], ["C", "2i", 0.2947, 0.9132, 0.4966], ["C", "2i", 0.3191, 0.9562, 0.8719], ["C", "2i", 0.4092, 0.8459, 0.6868], ["C", "2i", 0.4157, 0.817, 0.5644], ["C", "2i", 0.4573, 0.8297, 0.8842], ["H", "2i", 0.0165, 0.3377, 0.3617], ["H", "2i", 0.0361, 0.1973, 0.8863], ["H", "2i", 0.0644, 0.1545, 0.7121], ["H", "2i", 0.0749, 0.1056, 0.4983], ["H", "2i", 0.1709, 0.1515, 0.2123], ["H", "2i", 0.188, 0.6097, 0.0345], ["H", "2i", 0.1427, 0.4013, 0.6357], ["H", "2i", 0.288, 0.0086, 0.0605], ["H", "2i", 0.3243, 0.5053, 0.5613], ["H", "2i", 0.2946, 0.8925, 0.4015], ["H", "2i", 0.335, 0.4398, 0.8676], ["H", "2i", 0.334, 0.3438, 0.7011], ["H", "2i", 0.4028, 0.3364, 0.236], ["H", "2i", 0.5139, 0.7804, 0.9686], ["H", "2i", 0.488, 0.2774, 0.4754], ["N", "2i", 0.1601, 0.5443, 0.7509], ["N", "2i", 0.4883, 0.2336, 0.2258], ["I", "2i", 0.2723, 0.6168, 0.2758]], "relaxed_in": "r²SCAN+rVV10", "starting_structure": "a measured one from the Crystallography Open Database"}, "values": {"refractive_index_at_long_wavelengths": 2.04, "electronic_permittivity": 4.17, "refractive_index_at_589_nm": 2.41, "refractive_index_at_589_nm_by_polarisation": {"at 47° from b": 1.68, "at 39° from c": 2.07, "at 43° from b": 3.22}, "birefringence_at_long_wavelengths": 0.832, "birefringence_at_589_nm": 1.546, "abbe_number": null, "onset_of_direct_absorption_at_1_per_μm_eV": 2.47, "onset_above_band_gap_eV": 0.04, "onset_of_direct_absorption_at_10_per_μm_eV": 2.52, "direct_absorption_at_589_nm_per_μm": 0, "efficiency_of_an_ideal_solar_cell_0.5_μm_thick_by_direct_absorption_percent": 12.7}, "ground_state": {"method": "r²SCAN+rVV10", "program": "dft", "energy_above_hull_meV_per_atom": 173, "magnetic_order": "none"}, "notes_on_the_results": {"notes": ["Every transition is moved up by 0.51 eV, which makes the least direct gap 2.47 eV, as in HSE06. The band gap in HSE06 is 2.44 eV, and without phonons nothing is absorbed between the two.", "The transition across r²SCAN+rVV10's least direct gap, at the zone-boundary point k = (0.5, 0.5, 0.5), is forbidden or nearly so: its Kane energy 2|p|²/m is under 0.01 eV. The first transition at that point whose mean Kane energy is 1 eV or more lies 0.09 eV higher. But absorption is strong just above that gap, so the transition across the least direct gap doesn't describe the edge.", "Some polarisation reaches 1 per μm at 2.47 eV, and at 2.94 eV all of them do, a spread of 0.46 eV. The first polarisation lies at 40° from b and the last at 44° from b, 84° apart.", "Up to 9 eV, the mean ε₂, smoothed by 0.1 eV, has 5 peaks, of which the lowest in energy and the most prominent are 10 at 2.7 eV, 2.5 at 4.3 eV, 3.1 at 5.2 eV and 3.5 at 6.1 eV.", "The mean index rises by 1.4467 from 656 to 486 nm, for an Abbe number of 1.0, which doesn't count, since the crystal absorbs at or near those wavelengths.", "Sunlight (AM1.5G) offers 7.0 mA/cm² above the band gap of 2.44 eV, of which a film 500 nm thick on a mirror, with no reflection at its front, absorbs 6.5. With only the radiative loss of a perfect absorber with that gap, a film's efficiency would be 12.7%.", "The remaining notes are on the crystal's structure and ground state.", "Its volume ends 6% smaller than in the measured structure from which it began. The calculation leaves out thermal and zero-point expansion.", "In our tests on crystals of molecules, so narrow a gap in r²SCAN+rVV10 was typically 25 to 40% narrower than HSE06's, which may itself be too narrow."]}, "run_times": {"this_property": ["HSE06 single point with band energies (68 atoms, 18 k-points, bands at 8 k-points): 52 s on 32 vCPUs (Intel Xeon).", "r²SCAN+rVV10 single point with independent-particle optics (68 atoms, 24 k-points, 273 bands, k·p interpolation between the k-points): 82 s on 16 vCPUs (Intel Xeon).", "r²SCAN+rVV10 single point with independent-particle optics (68 atoms, 24 k-points, 1 k-point for the optics, 89 empty bands): 48 s on 16 vCPUs (Intel Xeon).", "Together these used 62 vCPU-minutes."]}}